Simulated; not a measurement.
{"material": "amorphous SiO₂/largely crystalline HfO₂ with an oxide layer of 50% Mg and 50% Nb", "family": "dipole layers between amorphous silica and largely crystalline hafnia", "design": {"dopant": "Nb", "codopant": "Mg", "share": 50}, "added_cations_1e14_per_cm2": {"Mg": 3.63, "Nb": 3.63}, "method": "Learned potentials made this structure. NEP89 quenched the two films, and PET-MAD relaxed them, and then, with every mass set to 25 u, melted the middle of the stack at 5000 K, held it at 3200 K for 4.5 ps, cooled it to 1400 K in 9 ps and then to 100 K, and relaxed it. r²SCAN at 500 eV (PAW, Γ point, dipole correction) then relaxed it for up to 12 steps, towards 0.12 eV/Å. Atoms tagged 0 stayed where the potentials put them, and those tagged 2 moved as one body. The undoped stacks' and crystalline oxides' values were calculated beforehand in the DFT code, with the same PAW files. A threshold shift is the vacuum step of a blank, which is the same stack with a layer of HfO₂, less this stack's.", "check_against_measurements": "This method missed its check: for six elements, differences between mean shifts were 0.32 V off, where 0.25 was allowed and predicting no change gives 0.44. That supports a large change's direction, and not its size. The other quantities are unchecked. No measured shift was compared for Nb.", "limits": "There is no silicon channel, gate metal or fixed charge, and the layer was put at the interface by hand. The potentials have no explicit long-range electrostatics. PET-MAD's energies favour large dipoles more than r²SCAN's do, so it probably exaggerates differences between layers. The slab's free faces can set its gap. The melt's height is fixed by an assumed volume for each oxide, which the added thickness mostly repeats.", "note": "This is one small glass. Its step scatters from glass to glass by 0.6 to 1.2 V, depending on the layer, so only the mean of many is a prediction. A state's shares are as the DFT code divides it among the atoms, and another division would give other shares.", "zero_of_the_shifts": "The blank only adds HfO₂ to HfO₂, which should shift nothing, yet its vacuum step lies 0.26 ± 0.05 V from that of the stack with no layer, for an unknown cause. So the zero of these shifts is unsure by about that much, and those from the blank were mostly more negative than the measured ones. This layer's mean shift is negative from the blank and positive from the stack with no layer, so the calculation doesn't show which way it moves a threshold.", "threshold_shift_of_all_cells_V": {"mean": -0.062, "standard_error": 0.082, "cells": 128, "mean_from_the_stack_with_no_layer": 0.203}, "r2SCAN": {"vacuum_step_hafnia_less_silica_eV": -0.594, "slab_gap_eV": 3.431, "highest_filled_state_shares": {"O": 0.95, "Si": 0.0, "Hf": 0.05, "Nb": 0.0, "Mg": 0.0}, "lowest_empty_state_shares": {"O": 0.33, "Si": 0.0, "Hf": 0.06, "Nb": 0.6, "Mg": 0.01}, "threshold_shift_V": -0.99, "largest_force_left_eV_per_angstrom": 0.19, "dopants": {"Mg": {"effective_coordination_number": 4.14, "oxygen_bond_angstrom": 2.01, "share_of_its_oxygens_on_Si": 0.44, "share_of_its_oxygens_on_Hf": 0.72}, "Nb": {"effective_coordination_number": 4.62, "oxygen_bond_angstrom": 1.917, "share_of_its_oxygens_on_Si": 0.17, "share_of_its_oxygens_on_Hf": 0.72}}, "Si_O_Si_bridges": 40, "oxygens_on_one_Si": 16, "O_O_bonds": 0}, "structure_from_the_learned_potentials": {"cell_angstrom": [10.5, 10.5, 29.0], "elements": "O O Si O O O O Si O O O Si O O O Si O Si Si O O O O O O O Si O Si Si O O O Si O O Si O Si O Si O O O O Si O O Si O Si O O O O Si O O Si O O Si Si O O Si Si O Si Si O O O Hf O Hf O Hf Hf Hf Hf Hf O O O O O Hf O O O O O O O Hf O Hf O Hf O Hf O O Hf O Hf O Hf O O O Hf O O O O Hf O O O O O Hf O Hf Hf O O O Hf O Hf O O O O Hf O Hf O O O O O O O Nb O Mg O O Nb Nb O O O O Mg Nb O O O Mg Mg O", "tags": "0111011001111001111101001101100101010000011001100000110001111011000011011112221212222212111212112221222111221211112221221212112112111111222221211111111111111111111111", "positions_angstrom": [[8.967, 6.445, 8.296], [9.328, 4.62, 12.925], [2.437, 2.851, 11.633], [5.151, 6.551, 9.954], [9.405, 0.626, 8.182], [6.722, 5.482, 15.396], [9.215, 5.07, 10.406], [9.169, 3.607, 6.427], [5.308, 5.463, 5.468], [6.958, 4.564, 11.899], [8.596, 4.899, 17.5], [7.273, 4.517, 16.587], [5.61, 8.927, 10.564], [7.286, 8.563, 8.059], [1.901, 3.538, 7.709], [0.87, 0.303, 11.866], [8.373, 0.163, 10.536], [2.02, 4.346, 9.088], [9.62, 10.342, 9.564], [3.061, 9.509, 9.963], [4.008, 9.13, 7.548], [3.58, 4.766, 9.248], [6.119, 5.39, 7.901], [0.86, 5.498, 8.969], [4.611, 0.357, 11.713], [7.498, 1.132, 12.876], [3.455, 10.267, 8.544], [3.533, 10.243, 15.379], [4.17, 9.377, 11.142], [6.698, 5.622, 6.349], [3.082, 10.198, 5.386], [0.51, 0.164, 10.298], [2.336, 0.606, 7.72], [7.79, 1.464, 11.302], [7.866, 4.524, 6.002], [2.123, 1.294, 11.96], [9.377, 0.523, 6.555], [7.292, 7.122, 5.993], [1.704, 3.716, 6.106], [3.676, 7.601, 5.253], [1.979, 0.696, 6.125], [1.166, 9.377, 12.628], [3.784, 8.381, 12.368], [3.804, 6.419, 7.433], [4.608, 0.813, 9.067], [4.94, 7.807, 13.382], [6.409, 1.889, 10.572], [8.884, 2.026, 6.102], [8.414, 7.812, 8.97], [9.402, 3.874, 8.012], [4.685, 5.792, 8.624], [0.396, 0.261, 5.977], [1.62, 3.393, 10.33], [1.983, 3.779, 12.879], [2.661, 4.949, 5.543], [9.754, 5.168, 8.917], [0.123, 4.007, 5.744], [0.655, 6.582, 13.656], [4.117, 2.386, 15.605], [4.611, 6.464, 14.22], [7.722, 7.403, 10.368], [7.172, 8.71, 6.425], [8.477, 4.264, 11.588], [3.984, 2.766, 11.079], [8.358, 9.813, 6.056], [4.127, 9.036, 5.932], [3.829, 6.07, 5.85], [2.122, 2.226, 5.549], [6.194, 7.441, 10.78], [4.868, 1.531, 10.537], [5.762, 9.239, 5.759], [9.67, 8.761, 9.243], [4.189, 7.772, 16.467], [9.149, 1.029, 14.26], [5.825, 10.016, 18.026], [3.736, 9.401, 22.212], [0.234, 5.52, 23.692], [1.983, 1.564, 23.316], [4.733, 5.78, 16.267], [7.231, 4.157, 22.222], [5.467, 5.298, 19.579], [1.984, 6.816, 23.32], [8.974, 5.567, 21.741], [7.236, 7.964, 23.747], [8.971, 0.316, 21.729], [0.233, 7.962, 23.743], [3.778, 4.332, 20.135], [0.233, 4.154, 22.218], [8.766, 2.719, 11.148], [1.492, 8.666, 15.576], [8.828, 7.344, 18.438], [5.486, 8.286, 21.932], [1.589, 3.705, 17.955], [1.982, 5.566, 21.737], [6.025, 7.187, 19.252], [8.997, 3.425, 19.411], [7.231, 2.712, 23.745], [7.233, 9.403, 22.213], [8.98, 3.04, 21.929], [0.514, 2.615, 16.687], [8.982, 8.286, 21.929], [0.232, 9.402, 22.214], [7.228, 0.27, 23.687], [0.31, 9.696, 20.037], [9.158, 0.217, 19.601], [7.379, 9.541, 20.088], [8.979, 1.566, 23.315], [5.482, 3.04, 21.931], [5.283, 0.584, 19.692], [5.485, 5.568, 21.739], [8.509, 10.057, 17.763], [4.04, 4.023, 15.821], [0.444, 4.52, 13.92], [7.477, 0.302, 15.447], [3.735, 0.267, 23.686], [1.985, 3.037, 21.926], [0.234, 2.71, 23.738], [2.145, 0.251, 19.57], [5.48, 0.317, 21.727], [3.734, 7.961, 23.743], [7.184, 4.269, 20.055], [1.984, 8.287, 21.928], [7.16, 1.609, 19.213], [5.485, 6.816, 23.325], [2.531, 9.534, 17.892], [5.163, 9.429, 16.176], [5.481, 1.562, 23.316], [10.117, 2.798, 14.781], [0.179, 0.54, 15.646], [0.225, 0.269, 23.685], [7.189, 1.368, 17.149], [3.812, 9.625, 20.124], [2.018, 4.963, 19.292], [0.094, 4.496, 19.991], [7.31, 3.034, 16.034], [3.689, 5.916, 18.186], [7.23, 5.52, 23.703], [8.982, 6.817, 23.325], [3.73, 2.709, 23.745], [3.734, 4.153, 22.22], [1.98, 0.314, 21.733], [1.199, 1.042, 17.897], [3.733, 5.519, 23.694], [10.074, 1.889, 19.962], [9.199, 2.362, 17.615], [0.323, 4.931, 15.987], [6.023, 4.799, 17.636], [1.932, 0.0, 16.316], [2.486, 1.962, 15.872], [8.476, 9.089, 15.921], [5.125, 1.564, 16.689], [3.663, 1.588, 19.456], [10.032, 6.268, 17.182], [7.265, 8.348, 18.508], [4.673, 2.07, 14.155], [1.104, 6.599, 18.203], [9.329, 9.335, 14.13], [6.862, 8.183, 16.623], [6.249, 5.341, 13.443], [0.449, 8.35, 14.08], [10.154, 0.985, 12.628], [5.585, 9.097, 14.142], [9.694, 7.467, 15.878], [2.742, 7.638, 17.755], [5.694, 0.626, 13.496], [6.109, 7.148, 12.394]]}, "structure_after_r2SCAN": {"cell_angstrom": [10.5, 10.5, 29.0], "elements": "O O Si O O O O Si O O O Si O O O Si O Si Si O O O O O O O Si O Si Si O O O Si O O Si O Si O Si O O O O Si O O Si O Si O O O O Si O O Si O O Si Si O O Si Si O Si Si O O O Hf O Hf O Hf Hf Hf Hf Hf O O O O O Hf O O O O O O O Hf O Hf O Hf O Hf O O Hf O Hf O Hf O O O Hf O O O O Hf O O O O O Hf O Hf Hf O O O Hf O Hf O O O O Hf O Hf O O O O O O O Nb O Mg O O Nb Nb O O O O Mg Nb O O O Mg Mg O", "tags": "0111011001111001111101001101100101010000011001100000110001111011000011011112221212222212111212112221222111221211112221221212112112111111222221211111111111111111111111", "positions_angstrom": [[8.967, 6.445, 8.296], [9.507, 4.5, 12.918], [2.475, 2.86, 11.629], [5.146, 6.562, 9.944], [9.405, 0.626, 8.182], [6.742, 5.423, 15.367], [9.212, 5.042, 10.405], [9.169, 3.607, 6.427], [5.308, 5.463, 5.468], [7.058, 4.536, 12.002], [8.834, 5.044, 17.228], [7.479, 4.51, 16.506], [5.588, 8.927, 10.59], [7.286, 8.563, 8.059], [1.901, 3.538, 7.709], [0.835, 0.356, 11.829], [8.366, 0.124, 10.59], [2.019, 4.348, 9.089], [9.593, 10.363, 9.574], [3.049, 9.511, 9.956], [4.008, 9.13, 7.548], [3.581, 4.768, 9.245], [6.119, 5.39, 7.901], [0.86, 5.498, 8.969], [4.576, 0.341, 11.731], [7.531, 1.104, 12.965], [3.455, 10.267, 8.544], [3.941, 10.291, 16.044], [4.135, 9.363, 11.154], [6.698, 5.622, 6.349], [3.082, 10.198, 5.386], [0.462, 0.327, 10.26], [2.336, 0.606, 7.72], [7.81, 1.425, 11.388], [7.866, 4.524, 6.002], [2.114, 1.315, 11.965], [9.377, 0.523, 6.555], [7.292, 7.122, 5.993], [1.704, 3.716, 6.106], [3.676, 7.601, 5.253], [1.979, 0.696, 6.125], [1.092, 9.332, 12.35], [3.743, 8.352, 12.366], [3.804, 6.419, 7.433], [4.608, 0.813, 9.067], [4.903, 7.79, 13.385], [6.423, 1.832, 10.646], [8.884, 2.026, 6.102], [8.414, 7.812, 8.97], [9.402, 3.874, 8.012], [4.685, 5.792, 8.624], [0.396, 0.261, 5.977], [1.638, 3.404, 10.341], [2.126, 3.808, 12.885], [2.661, 4.949, 5.543], [9.754, 5.168, 8.917], [0.123, 4.007, 5.744], [0.664, 6.595, 13.641], [4.194, 2.409, 15.782], [4.623, 6.521, 14.328], [7.708, 7.412, 10.369], [7.172, 8.71, 6.425], [8.561, 4.218, 11.633], [4.015, 2.754, 11.069], [8.358, 9.813, 6.056], [4.127, 9.036, 5.932], [3.829, 6.07, 5.85], [2.122, 2.226, 5.549], [6.181, 7.444, 10.786], [4.882, 1.499, 10.549], [5.762, 9.239, 5.759], [9.662, 8.776, 9.261], [4.486, 7.688, 16.789], [9.236, 1.086, 14.41], [5.994, 9.999, 17.965], [3.833, 9.161, 22.296], [0.332, 5.28, 23.776], [2.08, 1.325, 23.4], [4.844, 5.689, 16.404], [7.328, 3.917, 22.306], [5.628, 5.094, 19.635], [2.081, 6.577, 23.404], [9.071, 5.328, 21.825], [7.333, 7.725, 23.831], [9.069, 0.077, 21.813], [0.331, 7.723, 23.827], [3.924, 4.105, 20.22], [0.331, 3.914, 22.302], [8.789, 2.669, 11.167], [1.876, 8.991, 15.055], [9.132, 7.171, 18.651], [5.584, 8.047, 22.016], [1.667, 3.654, 18.018], [2.08, 5.326, 21.821], [6.274, 6.974, 19.295], [9.163, 3.25, 19.591], [7.328, 2.472, 23.829], [7.33, 9.163, 22.296], [9.077, 2.801, 22.013], [0.633, 2.501, 16.797], [9.08, 8.047, 22.012], [0.33, 9.162, 22.298], [7.325, 0.03, 23.771], [0.38, 9.506, 20.155], [9.228, 0.053, 19.743], [7.416, 9.338, 20.168], [9.076, 1.326, 23.399], [5.579, 2.8, 22.015], [5.461, 0.309, 19.746], [5.582, 5.329, 21.823], [8.723, 9.838, 17.957], [3.987, 4.05, 15.857], [0.606, 4.533, 13.962], [7.606, 0.251, 15.651], [3.832, 0.027, 23.769], [2.082, 2.798, 22.01], [0.331, 2.47, 23.822], [2.18, 0.016, 19.627], [5.578, 0.078, 21.811], [3.831, 7.722, 23.827], [7.318, 4.056, 20.136], [2.081, 8.047, 22.012], [7.278, 1.418, 19.328], [5.582, 6.576, 23.409], [2.296, 9.242, 17.936], [5.578, 9.159, 16.195], [5.579, 1.323, 23.399], [10.316, 2.821, 14.889], [0.184, 0.499, 15.812], [0.323, 0.03, 23.769], [7.2, 1.456, 17.231], [3.851, 9.196, 20.052], [2.166, 4.81, 19.432], [0.263, 4.298, 20.135], [7.581, 3.006, 15.956], [3.958, 5.77, 18.396], [7.328, 5.28, 23.787], [9.08, 6.578, 23.408], [3.828, 2.47, 23.829], [3.831, 3.914, 22.303], [2.078, 0.075, 21.816], [1.35, 0.947, 18.002], [3.831, 5.28, 23.778], [10.23, 1.69, 20.064], [9.282, 2.403, 17.752], [0.681, 5.051, 15.974], [6.252, 4.688, 17.636], [2.13, -0.109, 16.426], [2.58, 1.882, 15.978], [8.903, 9.171, 16.132], [5.274, 1.961, 16.97], [3.794, 1.238, 19.609], [10.44, 6.27, 17.24], [7.59, 8.114, 18.584], [4.755, 1.99, 14.358], [1.424, 6.488, 18.428], [9.428, 9.316, 14.201], [7.276, 8.027, 16.676], [6.228, 5.329, 13.472], [0.542, 8.402, 13.927], [10.194, 0.987, 12.742], [5.557, 9.102, 14.099], [10.278, 7.685, 16.127], [3.379, 7.718, 18.495], [5.693, 0.614, 13.519], [6.054, 7.107, 12.388]]}, "run_times": ["melt and quench of 2 cells with the learned potential PET-MAD, 64 runs (166 atoms): 3,460 to 5,289 s each on 4 vCPUs (AMD EPYC).", "r²SCAN relaxation, 128 runs (166 atoms): 103 to 1,461 s each on 16 vCPUs (AMD EPYC, Intel Xeon).", "HSE06 single point, 4 runs (166 atoms): 423 to 511 s each on 16 vCPUs (AMD EPYC)."]}